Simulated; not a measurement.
{"material": "amorphous SiO₂/largely crystalline HfO₂ with an oxide layer of 50% Ca and 50% Sc", "family": "dipole layers between amorphous silica and largely crystalline hafnia", "design": {"dopant": "Sc", "codopant": "Ca", "share": 50}, "added_cations_1e14_per_cm2": {"Ca": 3.63, "Sc": 3.63}, "method": "Learned potentials made this structure. NEP89 quenched the two films, and PET-MAD relaxed them, and then, with every mass set to 25 u, melted the middle of the stack at 5000 K, held it at 3200 K for 4.5 ps, cooled it to 1400 K in 9 ps and then to 100 K, and relaxed it. r²SCAN at 500 eV (PAW, Γ point, dipole correction) then relaxed it for up to 12 steps, towards 0.12 eV/Å. Atoms tagged 0 stayed where the potentials put them, and those tagged 2 moved as one body. The undoped stacks' and crystalline oxides' values were calculated beforehand in the DFT code, with the same PAW files. A threshold shift is the vacuum step of a blank, which is the same stack with a layer of HfO₂, less this stack's.", "check_against_measurements": "This method missed its check: for six elements, differences between mean shifts were 0.32 V off, where 0.25 was allowed and predicting no change gives 0.44. That supports a large change's direction, and not its size. The other quantities are unchecked. No measured shift was compared for Ca. Measured with Sc alone, in other stacks: −0.05 V for a whole film of its oxide, with fixed charge taken out (Adachi et al., ECS Transactions 11(4), 157, 2007).", "limits": "There is no silicon channel, gate metal or fixed charge, and the layer was put at the interface by hand. The potentials have no explicit long-range electrostatics. PET-MAD's energies favour large dipoles more than r²SCAN's do, so it probably exaggerates differences between layers. The slab's free faces can set its gap. The melt's height is fixed by an assumed volume for each oxide, which the added thickness mostly repeats.", "note": "This is one small glass. Its step scatters from glass to glass by 0.6 to 1.2 V, depending on the layer, so only the mean of many is a prediction. A state's shares are as the DFT code divides it among the atoms, and another division would give other shares.", "zero_of_the_shifts": "The blank only adds HfO₂ to HfO₂, which should shift nothing, yet its vacuum step lies 0.26 ± 0.05 V from that of the stack with no layer, for an unknown cause. So the zero of these shifts is unsure by about that much, and those from the blank were mostly more negative than the measured ones.", "threshold_shift_of_all_cells_V": {"mean": -0.496, "standard_error": 0.076, "cells": 128, "mean_from_the_stack_with_no_layer": -0.231}, "r2SCAN": {"vacuum_step_hafnia_less_silica_eV": -0.388, "slab_gap_eV": 4.29, "highest_filled_state_shares": {"O": 0.95, "Si": 0.0, "Hf": 0.04, "Ca": 0.0, "Sc": 0.0}, "lowest_empty_state_shares": {"O": 0.61, "Si": 0.31, "Hf": 0.02, "Ca": 0.02, "Sc": 0.04}, "threshold_shift_V": -0.578, "largest_force_left_eV_per_angstrom": 0.107, "dopants": {"Ca": {"effective_coordination_number": 5.21, "oxygen_bond_angstrom": 2.379, "share_of_its_oxygens_on_Si": 0.5, "share_of_its_oxygens_on_Hf": 0.5}, "Sc": {"effective_coordination_number": 4.21, "oxygen_bond_angstrom": 2.047, "share_of_its_oxygens_on_Si": 0.4, "share_of_its_oxygens_on_Hf": 0.53}}, "Si_O_Si_bridges": 43, "oxygens_on_one_Si": 10, "O_O_bonds": 0}, "HSE06_on_that_structure": {"vacuum_step_hafnia_less_silica_eV": -0.475, "slab_gap_eV": 5.292}, "structure_from_the_learned_potentials": {"cell_angstrom": [10.5, 10.5, 29.0], "elements": "O Si Si Si O O O Si O O O O O O O Si O O Si Si O O Si O O Si O O Si O Si O Si O Si O O O Si O O O O O Si Si O O O Si O O O O Si O O Si O O O O O Si O Si O Si Si Si O O O O Hf O O O Hf Hf O Hf O Hf Hf O O Hf O O O O Hf O O O O Hf Hf O O O Hf O O Hf O O O O Hf O Hf Hf O O Hf Hf Hf O O O O O O O O O Hf O O Hf Hf Hf Hf O O O O Hf O O O O O Ca Sc O O O Ca O Ca Sc O O O Sc Ca Sc O O", "tags": "000101011001010100111011011100010111100000010000100101010111101011000101121212111112222212121112122222221121222112121211212212111121221211222111111111111111111111", "positions_angstrom": [[7.743, 0.365, 5.785], [9.655, 6.299, 8.403], [7.18, 1.645, 6.66], [8.708, 6.639, 11.319], [1.966, 5.513, 5.987], [2.813, 3.886, 9.994], [10.245, 7.582, 7.618], [2.235, 9.282, 10.569], [0.819, 2.658, 11.022], [6.762, 8.245, 5.59], [7.498, 1.3, 8.238], [2.988, 8.598, 13.507], [8.402, 5.485, 7.753], [5.286, 2.522, 13.785], [0.429, 5.288, 8.325], [9.195, 9.184, 13.233], [3.124, 0.401, 7.011], [3.268, 7.054, 7.749], [1.478, 8.112, 13.071], [2.302, 3.239, 11.415], [7.092, 6.369, 11.416], [9.973, 4.476, 6.033], [5.523, 5.953, 11.325], [5.527, 9.311, 13.306], [5.882, 6.712, 7.578], [8.313, 4.464, 14.824], [1.288, 0.027, 11.045], [3.189, 2.145, 12.151], [1.796, 0.036, 7.881], [5.55, 1.588, 6.46], [4.544, 6.226, 8.336], [1.543, 8.027, 11.414], [3.195, 3.532, 8.428], [9.149, 6.868, 9.802], [8.076, 0.882, 11.301], [8.487, 1.069, 16.054], [7.611, 3.939, 16.149], [1.057, 1.199, 8.776], [6.973, 10.341, 8.787], [4.412, 6.795, 5.451], [4.245, 4.676, 7.953], [9.366, 8.758, 5.599], [4.045, 2.17, 8.536], [5.46, 4.381, 11.764], [7.913, 9.271, 6.179], [8.308, 4.665, 6.356], [7.144, 5.593, 5.552], [2.264, 9.379, 8.926], [2.005, 4.24, 12.714], [2.872, 6.86, 6.171], [5.365, 10.351, 8.429], [4.826, 6.306, 9.924], [7.734, 9.245, 7.828], [3.789, 9.223, 11.113], [6.051, 6.814, 5.966], [9.391, 1.178, 10.423], [7.751, 3.126, 6.33], [6.232, 3.278, 12.739], [8.816, 8.05, 12.129], [2.716, 7.951, 16.177], [4.792, 6.972, 12.405], [1.903, 3.441, 7.416], [7.33, 4.19, 13.534], [0.908, 4.65, 6.893], [9.594, 5.483, 11.946], [4.325, 8.607, 12.537], [0.64, 10.018, 6.91], [0.274, 8.526, 6.419], [4.538, 0.976, 7.578], [0.512, 1.259, 10.31], [1.712, 7.989, 5.781], [7.136, 2.1, 11.896], [8.493, 5.996, 17.819], [2.202, 5.806, 21.728], [10.081, 2.345, 19.417], [10.175, 2.311, 21.521], [5.836, 8.906, 17.83], [2.203, 9.307, 21.731], [4.812, 2.215, 19.387], [4.547, 5.761, 19.442], [9.758, 3.66, 14.61], [10.025, 5.898, 19.292], [0.302, 9.177, 13.485], [3.668, 9.305, 23.128], [6.333, 0.562, 22.026], [7.448, 2.313, 21.729], [4.92, 5.811, 21.544], [6.333, 7.56, 22.027], [0.651, 2.341, 17.636], [4.963, 0.559, 23.501], [6.094, 0.426, 19.772], [7.779, 4.062, 23.545], [9.866, 9.396, 19.323], [6.071, 4.062, 19.893], [0.869, 4.123, 19.667], [7.445, 9.312, 21.731], [3.606, 3.951, 19.471], [3.668, 2.305, 23.128], [8.925, 2.31, 23.109], [10.218, 7.561, 23.476], [7.777, 0.563, 23.544], [10.174, 5.81, 21.521], [3.667, 5.805, 23.126], [4.92, 9.311, 21.545], [0.831, 7.539, 19.866], [4.563, 8.974, 16.187], [2.52, 7.555, 23.545], [5.312, 7.334, 15.493], [2.52, 4.056, 23.544], [4.964, 7.557, 23.502], [1.089, 0.556, 22.009], [6.379, 2.294, 17.979], [2.103, 7.648, 18.094], [1.088, 4.055, 22.006], [3.549, 7.585, 19.572], [2.52, 0.555, 23.549], [7.209, 4.216, 18.085], [8.925, 5.809, 23.109], [2.307, 3.872, 17.814], [3.396, 9.545, 17.871], [10.219, 4.057, 23.477], [8.817, 7.612, 19.746], [10.216, 0.56, 23.477], [4.964, 4.059, 23.502], [6.047, 7.571, 19.989], [4.921, 2.312, 21.545], [8.429, 9.069, 17.697], [5.957, 5.843, 18.001], [4.675, 9.372, 19.511], [3.366, 2.139, 17.819], [2.203, 2.304, 21.73], [7.276, 7.503, 18.418], [1.088, 7.556, 22.006], [8.924, 9.31, 23.109], [7.277, 0.436, 17.478], [7.447, 5.811, 21.729], [0.585, 6.289, 17.612], [8.842, 3.92, 19.225], [7.778, 7.56, 23.543], [6.333, 4.061, 22.027], [10.174, 9.31, 21.521], [3.546, 0.592, 19.834], [0.773, 0.6, 19.881], [8.858, 0.773, 18.975], [1.165, 6.75, 13.89], [3.368, 6.067, 15.336], [10.328, 2.001, 15.717], [5.741, 0.143, 16.065], [3.155, 5.774, 17.82], [8.585, 0.119, 12.669], [9.787, 7.581, 16.075], [8.729, 6.025, 14.746], [6.715, 0.619, 14.204], [0.281, 5.029, 13.374], [1.433, 1.573, 14.783], [7.209, 10.33, 10.387], [0.741, 9.315, 17.884], [2.96, 2.622, 14.123], [6.869, 7.326, 13.946], [2.166, 0.566, 18.35], [2.613, 3.973, 15.778], [8.415, 8.882, 14.588]]}, "structure_after_r2SCAN": {"cell_angstrom": [10.5, 10.5, 29.0], "elements": "O Si Si Si O O O Si O O O O O O O Si O O Si Si O O Si O O Si O O Si O Si O Si O Si O O O Si O O O O O Si Si O O O Si O O O O Si O O Si O O O O O Si O Si O Si Si Si O O O O Hf O O O Hf Hf O Hf O Hf Hf O O Hf O O O O Hf O O O O Hf Hf O O O Hf O O Hf O O O O Hf O Hf Hf O O Hf Hf Hf O O O O O O O O O Hf O O Hf Hf Hf Hf O O O O Hf O O O O O Ca Sc O O O Ca O Ca Sc O O O Sc Ca Sc O O", "tags": "000101011001010100111011011100010111100000010000100101010111101011000101121212111112222212121112122222221121222112121211212212111121221211222111111111111111111111", "positions_angstrom": [[7.743, 0.365, 5.785], [9.655, 6.299, 8.403], [7.18, 1.645, 6.66], [8.733, 6.614, 11.266], [1.966, 5.513, 5.987], [2.813, 3.912, 9.969], [10.245, 7.582, 7.618], [2.255, 9.304, 10.56], [0.83, 2.679, 11.001], [6.762, 8.245, 5.59], [7.498, 1.3, 8.238], [2.985, 8.607, 13.429], [8.402, 5.485, 7.753], [5.299, 2.547, 13.698], [0.429, 5.288, 8.325], [9.202, 9.151, 13.184], [3.124, 0.401, 7.011], [3.268, 7.054, 7.749], [1.483, 8.104, 13.009], [2.331, 3.233, 11.378], [7.112, 6.349, 11.375], [9.973, 4.476, 6.033], [5.537, 5.956, 11.281], [5.486, 9.3, 13.363], [5.882, 6.712, 7.578], [8.414, 4.349, 14.597], [1.306, 0.043, 11.045], [3.205, 2.088, 12.039], [1.796, 0.036, 7.881], [5.55, 1.588, 6.46], [4.544, 6.226, 8.336], [1.55, 8.036, 11.356], [3.195, 3.532, 8.428], [9.124, 6.925, 9.755], [8.095, 0.863, 11.27], [8.518, 0.962, 15.849], [7.712, 3.795, 15.898], [1.057, 1.199, 8.776], [6.973, 10.341, 8.787], [4.412, 6.795, 5.451], [4.245, 4.676, 7.953], [9.366, 8.758, 5.599], [4.045, 2.17, 8.536], [5.439, 4.377, 11.664], [7.913, 9.271, 6.179], [8.308, 4.665, 6.356], [7.144, 5.593, 5.552], [2.264, 9.379, 8.926], [2.095, 4.235, 12.665], [2.872, 6.86, 6.171], [5.365, 10.351, 8.429], [4.824, 6.351, 9.906], [7.734, 9.245, 7.828], [3.82, 9.235, 11.079], [6.051, 6.814, 5.966], [9.407, 1.178, 10.406], [7.751, 3.126, 6.33], [6.228, 3.278, 12.628], [8.847, 8.02, 12.074], [2.818, 7.808, 15.906], [4.82, 6.978, 12.36], [1.903, 3.441, 7.416], [7.34, 4.222, 13.354], [0.908, 4.65, 6.893], [9.649, 5.442, 11.802], [4.338, 8.601, 12.501], [0.64, 10.018, 6.91], [0.274, 8.526, 6.419], [4.538, 0.976, 7.578], [0.527, 1.27, 10.312], [1.712, 7.989, 5.781], [7.135, 2.075, 11.825], [8.597, 5.876, 17.532], [2.302, 5.698, 21.411], [10.136, 2.206, 19.129], [10.275, 2.203, 21.204], [5.928, 8.777, 17.511], [2.303, 9.199, 21.414], [4.868, 2.131, 19.073], [4.657, 5.655, 19.14], [9.787, 3.469, 14.292], [10.106, 5.773, 19.001], [0.307, 9.159, 13.455], [3.768, 9.197, 22.811], [6.433, 0.454, 21.709], [7.548, 2.206, 21.412], [5.02, 5.704, 21.227], [6.433, 7.452, 21.71], [0.692, 2.228, 17.357], [5.063, 0.451, 23.184], [6.2, 0.298, 19.41], [7.879, 3.954, 23.228], [9.967, 9.267, 19.024], [6.148, 3.975, 19.593], [0.962, 4.011, 19.366], [7.545, 9.204, 21.414], [3.679, 3.852, 19.206], [3.768, 2.197, 22.811], [9.025, 2.202, 22.792], [10.318, 7.453, 23.159], [7.877, 0.455, 23.227], [10.274, 5.702, 21.204], [3.767, 5.698, 22.809], [5.02, 9.203, 21.228], [0.92, 7.444, 19.553], [4.638, 8.869, 15.86], [2.62, 7.447, 23.228], [5.394, 7.185, 15.285], [2.62, 3.948, 23.227], [5.064, 7.449, 23.184], [1.189, 0.448, 21.692], [6.452, 2.214, 17.715], [2.209, 7.52, 17.817], [1.188, 3.947, 21.689], [3.646, 7.483, 19.273], [2.62, 0.447, 23.232], [7.302, 4.112, 17.825], [9.025, 5.701, 22.792], [2.333, 3.802, 17.596], [3.474, 9.442, 17.552], [10.319, 3.949, 23.16], [8.91, 7.483, 19.455], [10.316, 0.452, 23.16], [5.064, 3.951, 23.186], [6.139, 7.455, 19.674], [5.021, 2.204, 21.228], [8.514, 8.976, 17.458], [6.057, 5.725, 17.692], [4.761, 9.262, 19.191], [3.416, 2.072, 17.512], [2.303, 2.196, 21.414], [7.376, 7.388, 18.121], [1.188, 7.449, 21.69], [9.024, 9.202, 22.792], [7.3, 0.302, 17.308], [7.547, 5.703, 21.412], [0.708, 6.119, 17.337], [8.93, 3.811, 18.96], [7.878, 7.452, 23.226], [6.433, 3.953, 21.71], [10.274, 9.202, 21.204], [3.64, 0.492, 19.505], [0.871, 0.474, 19.553], [8.923, 0.657, 18.741], [1.172, 6.731, 13.783], [3.458, 5.918, 15.093], [10.36, 1.854, 15.486], [5.741, 0.118, 15.91], [3.264, 5.656, 17.537], [8.602, 0.092, 12.634], [9.978, 7.528, 15.863], [8.94, 5.881, 14.537], [6.749, 0.682, 14.134], [0.317, 4.992, 13.269], [1.512, 1.38, 14.642], [7.234, 10.294, 10.375], [0.797, 9.151, 17.538], [2.984, 2.514, 14.045], [6.973, 7.203, 13.824], [2.254, 0.47, 18.015], [2.554, 3.9, 15.537], [8.422, 8.778, 14.514]]}, "run_times": ["melt and quench of 2 cells with the learned potential PET-MAD, 64 runs (162 atoms): 2,606 to 8,072 s each on 4 vCPUs (AMD EPYC, Intel Xeon).", "r²SCAN relaxation, 128 runs (162 atoms): 84 to 991 s each on 16 vCPUs (AMD EPYC, Intel Xeon).", "HSE06 single point, 4 runs (162 atoms): 425 to 813 s each on 16 vCPUs (AMD EPYC, Intel Xeon)."]}